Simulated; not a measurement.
{"formula": "CaTa4O11", "space_group": "P6_322", "property": "phonon spectrum", "method": {"name": "harmonic phonons by finite displacements in r²SCAN", "program": "The DFT code for the forces and phonopy 4.13 for the interpolation, with our own scripts for the force constants and sums", "known_error": "In our tests of r²SCAN on insulators without moments, the highest optical frequency at Γ, without any longitudinal shift, was typically 1.3% from the measured one (91 crystals) and the entropy at 298 K 1.2% (62), with nine in ten within about 6 and 4%, but one soft polar mode was 30% too low."}, "notes": ["The force constants are from frozen waves at 4 distinct wavevectors, on a superlattice that is at least 12 Å across.", "The LO–TO splitting is from Born charges and ε∞ found by perturbation theory with r²SCAN.", "The optical frequencies at Γ are without the shift of the longitudinal modes.", "The sums over the modes are given whether or not the crystal survives to each temperature, and leave out anharmonicity and thermal expansion.", "An instability between the calculated wavevectors could be missed, as could a weak one to a uniform strain.", "The Debye temperature is that of a Debye spectrum with the same mean frequency, and can lie far from the usual one, which rests on the sound waves.", "The dispersion's lines are in the reciprocal axes of the conventional cell, and run from Γ up to the wave that doubles the primitive cell. A point with * is interpolated, which is least sure for the lowest branches, and can make a real mode imaginary. At ζ = 0 the longitudinal modes have their shift for that direction. Only the lowest and the highest modes are listed, and … stands for the rest.", "The values leave out spin–orbit coupling.", "The remaining notes are on the crystal's structure and ground state.", "In a wide-gap oxide of Ti, V, Nb, Ta, Mo or W, the gap in r²SCAN is typically 0 to 15% below the measured edge of absorption, by our tests.", "With spin–orbit coupling a gap in r²SCAN is usually too narrow, so it needn't be nearer the real one than the gap without."], "values": {"has_imaginary_modes": false, "highest_frequency_cm-1": 913, "optical_frequencies_at_gamma_cm-1": [63, 63, 99, 99, 104, 104, 116, 116, 120, 135, 135, 148, 148, 162, 172, 172, 173, 173, 176, 176, 191, 191, 198, 198, 205, 210, 216, 221, 221, 223, 223, 228, 235, 236, 245, 245, 246, 276, 276, 309, 316, 316, 317, 317, 330, 330, 330, 338, 341, 346, 346, 347, 379, 379, 390, 393, 393, 407, 407, 411, 411, 415, 465, 473, 479, 501, 501, 502, 502, 530, 536, 537, 537, 545, 583, 583, 639, 639, 643, 643, 648, 648, 673, 673, 692, 692, 838, 887, 887, 891, 891, 895, 904], "highest_longitudinal_frequency_at_gamma_cm-1": 908, "frequencies_at_zone_boundary_cm-1": {"A": [40, 40, 47, 47, 90, 90, 90, 90, 110, 110, 129, 129, 133, 133, 140, 140, 170, 170, 171, 171, 174, 174, 194, 194, 197, 197, 201, 201, 216, 216, 221, 221, 224, 224, 238, 238, 248, 248, 252, 252, 276, 276, 315, 315, 316, 316, 317, 317, 338, 338, 343, 343, 343, 343, 375, 375, 391, 391, 401, 401, 406, 406, 417, 417, 467, 467, 476, 476, 497, 497, 501, 501, 541, 541, 542, 542, 580, 580, 637, 637, 639, 639, 651, 651, 680, 680, 689, 689, 832, 832, 888, 888, 890, 890, 900, 900], "M": [49, 58, 76, 76, 84, 90, 92, 99, 99, 115, 116, 125, 133, 142, 152, 153, 160, 161, 171, 178, 179, 182, 182, 187, 192, 200, 201, 202, 205, 209, 221, 224, 225, 229, 230, 235, 245, 246, 259, 266, 280, 283, 287, 291, 292, 298, 315, 317, 328, 331, 337, 342, 353, 355, 362, 372, 377, 387, 398, 405, 415, 426, 431, 448, 453, 456, 476, 481, 490, 494, 515, 528, 533, 536, 552, 573, 604, 608, 617, 622, 627, 650, 657, 667, 670, 679, 721, 722, 789, 813, 851, 860, 867, 894, 897, 913], "L": [54, 54, 66, 66, 89, 89, 99, 99, 118, 118, 125, 125, 132, 132, 143, 143, 160, 160, 176, 176, 180, 180, 185, 185, 199, 199, 203, 203, 211, 211, 221, 221, 227, 227, 231, 231, 245, 245, 270, 270, 283, 283, 290, 290, 293, 293, 317, 317, 320, 320, 328, 328, 360, 360, 369, 369, 401, 401, 408, 408, 418, 418, 426, 426, 453, 453, 481, 481, 500, 500, 515, 515, 538, 538, 564, 564, 601, 601, 614, 614, 640, 640, 661, 661, 677, 677, 721, 721, 802, 802, 852, 852, 883, 883, 907, 907]}, "dispersion_cm-1": {"(ζ, 0, 0)": {"ζ = 0": [0, 0, 0, 63, 63, 99, 99, 104, 104, 116, 120, 133, 135, 135, 148, 148, 162, 172, 172, 173, 176, 176, "…", 887, 891, 891, 895, 904, 908], "ζ = 1/4*": [46, 50, 66, 74, 78, 91, 93, 101, 105, 117, 125, 130, 131, 141, 147, "…", 880, 884, 896, 900, 912], "ζ = 1/2": [49, 58, 76, 77, 84, 90, 92, 99, 99, 115, 116, 125, 133, 142, 152, "…", 860, 867, 894, 897, 913]}, "(ζ, ζ, 0)": {"ζ = 0": [0, 0, 0, 63, 63, 99, 99, 104, 104, 116, 120, 133, 135, 135, 148, 148, 162, 172, 172, 173, 176, 176, "…", 887, 891, 891, 895, 904, 908], "ζ = 1/3*": [52, 52, 57, 57, 74, 82, 82, 104, 104, 107, 114, 118, 138, 146, 150, 150, 158, 158, 177, 177, 182, 182, 191, "…", 796, 810, 846, 846, 878, 878, 905, 905], "ζ = 1/2": [49, 58, 76, 77, 84, 90, 92, 99, 99, 115, 116, 125, 133, 142, 152, "…", 860, 867, 894, 897, 913]}, "(0, 0, ζ)": {"ζ = 0": [0, 0, 0, 63, 63, 99, 99, 104, 104, 116, 116, 130, 135, 135, 148, 148, 162, 172, 173, 173, 176, 176, 191, 191, 198, 198, "…", 838, 887, 887, 891, 891, 895, 904], "ζ = 1/4*": [22, 24, 48, 54, 61, 90, 97, 108, 109, 120, 121, 123, 131, 134, 140, "…", 888, 890, 891, 897, 903], "ζ = 1/2": [40, 40, 47, 47, 90, 90, 91, 91, 110, 110, 129, 129, 133, 133, 140, 140, 170, 170, 171, 171, 174, 174, 194, 194, 197, 197, 201, 201, 216, 216, "…", 689, 689, 832, 832, 888, 888, 890, 890, 900, 900]}}, "density_of_states": {"bin_width_cm-1": 50, "percent_of_modes": [1, 7, 8, 11, 12, 6, 9, 6, 6, 5, 6, 3, 5, 5, 2, 1, 1, 4, 2]}, "mean_frequency_cm-1": 374, "mean_frequency_by_element_cm-1": {"Ca": 181, "Ta": 181, "O": 461}, "debye_temperature_of_the_mean_frequency_K": 717, "widest_gap_cm-1": 20, "branch_groups": [{"branches": 88, "range_cm-1": [0, 743], "kinetic_energy_percent": {"O": 66, "Ta": 27}}, {"branches": 8, "range_cm-1": [763, 913], "kinetic_energy_percent": {"O": 98}}], "zero_point_energy_meV_per_atom": 69.5, "vibrational_free_energy_meV_per_atom": {"50 K": 69, "100 K": 68, "200 K": 59, "298 K": 42, "600 K": -43, "1000 K": -212}, "vibrational_entropy_J_per_K_mol_atoms": {"50 K": 1.3, "100 K": 4.9, "200 K": 12.7, "298 K": 19.4, "600 K": 34.1, "1000 K": 46.2}, "isochoric_heat_capacity_J_per_K_mol_atoms": {"50 K": 2.9, "100 K": 7.8, "200 K": 14.9, "298 K": 18.7, "600 K": 22.9, "1000 K": 24.2}, "isochoric_specific_heat_at_298_K_J_per_g_K": 0.318, "mean_on_site_force_constant_N_per_m": {"Ca": 87, "Ta": 498, "O": 244}, "rms_displacement_along_one_axis_at_298_K_Å": {"Ca": 0.089, "Ta": 0.061, "O": 0.081}, "rms_displacement_along_one_axis_at_0_K_Å": {"Ca": 0.051, "Ta": 0.027, "O": 0.055}, "rms_displacement_by_axis_at_298_K_Å": {"Ca": {"c": 0.094, "perpendicular to c": 0.087}, "Ta": {"c": 0.054, "perpendicular to c": 0.064}, "O": {"c": 0.079, "perpendicular to c": 0.083}}}, "structure": {"cell": {"a": 6.222, "c": 12.287}, "sites": [["Ca", "2c", "1/3", "2/3", 0.25], ["Ta", "2d", "1/3", "2/3", 0.75], ["Ta", "6g", 0.6414, 0, 0], ["O", "4f", "1/3", "2/3", 0.034], ["O", "6g", 0.2457, 0, 0], ["O", "12i", 0.0545, 0.4343, 0.6557]], "relaxed_in": "r²SCAN", "starting_structure": "a measured one from the Crystallography Open Database"}, "ground_state": {"method": "r²SCAN", "program": "dft", "energy_above_hull_meV_per_atom": 0, "magnetic_order": "none"}, "notes_on_the_results": {"notes": ["The zone's boundary is listed only where a wave doubles the cell. The softest mode there has 81% of its kinetic energy on Ta and 15% on O, and moves the atoms mostly perpendicular to c. Ta moves furthest."]}, "run_times": {"this_property": ["r²SCAN single point (32 atoms, 32 k-points): 19 s on 4 vCPUs (AMD EPYC).", "r²SCAN single point, 81 runs: from 10 s (32 atoms, 32 k-points) to 31 s (64 atoms, 16 k-points) on 16 vCPUs, summing to 28 min.", "r²SCAN DFPT permittivity and Born charges with their ground state (32 atoms, 32 k-points, further k-points of its own for the field's response): 24 s on 16 vCPUs (AMD EPYC).", "phonopy, phonon spectrum and thermal properties from given force constants (32 atoms): 12 s on 4 vCPUs (Intel Xeon).", "phonopy, phonon density of states from given force constants (32 atoms): 3 s on 4 vCPUs (AMD EPYC).", "phonopy, phonon dispersion from given force constants (32 atoms): 2 s on 4 vCPUs (AMD EPYC).", "Together these used 7.7 vCPU-hours."]}}